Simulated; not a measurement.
{"formula": "Cr3NiN", "space_group": "P2_1/m", "property": "orbital make-up of the electronic states", "method": {"name": "r²SCAN, with Löwdin's projections of the states", "program": "our DFT code", "known_error": "In our tests on 61 crystals, our DFT code and VASP agreed within 0.05 eV on a centre and 1 point on a share nine times in ten, but another choice of orbitals often changes a share by 10 to 60% of itself, and typically moves a centre by 0.1 eV, or by 0.3 for an early metal's d and 0.7 for a metal's p."}, "notes": ["Our DFT code projects the states on free atoms' orbitals, made orthogonal by Löwdin's method, and our own script averages over energy, so counts and shares are approximate.", "A shell's centre is the mean energy of the middle 80% of its filled states, over all its element's atoms, and its marks are the means around their 10% and 90% points. Its count includes its share of the bonds, so a formally empty shell has one too.", "What a shell has below the lowest energy that is counted, as in the 2s bands of N, O and F, is left out, so its count can be short.", "Energies are from the Fermi level, and states are counted down to −12 eV. A shell may have gaps between its marks, so its centre is a mean and needn't be a level. Weight in a distant band can pull a mark far out, and the centre too.", "Densities of states are of both spins, and are converged to about 5%, except beside narrow peaks and in dips. Those at the Fermi level are averaged over about 0.1 eV, so beside a steep edge they take in its tail.", "The rest of the states lies in shells that aren't named, such as most elements' outer s, or in no orbital, as between the atoms. Most metals' empty p shells aren't projected on, so their neighbours' counts and shares take in part of that weight.", "The remaining notes are on the crystal's structure and ground state.", "r²SCAN can give a metal moments that are too large, or that the real one lacks, and can choose the wrong order.", "r²SCAN puts the magnetic metals Cr, Fe and Co too low in energy beside many of their compounds, so this crystal's energy above the hull may be too high."], "caution": "The crystal's structure or ground state is in some doubt; see the notes after the results.", "values": {"filled_shells": {"Cr 3d": {"electrons_per_atom": 4.9, "centre_eV": -2.23, "lower_mark_eV": -5.2, "upper_mark_eV": -0.5}, "Ni 3d": {"electrons_per_atom": 8.8, "centre_eV": -2.18, "lower_mark_eV": -3.4, "upper_mark_eV": -0.8}, "N 2p": {"electrons_per_atom": 4.2, "centre_eV": -5.63, "lower_mark_eV": -7.1, "upper_mark_eV": -2.2}}, "states_at_the_fermi_level_per_eV_per_atom": 0.56, "mean_states_per_eV_per_atom_in_ranges_from_the_fermi_level": {"−1.5 to 0 eV": 1.11, "−0.3 to 0 eV": 0.77, "0 to 0.3 eV": 0.47, "0 to 1.5 eV": 0.63}, "shares_at_the_fermi_level_percent": {"Cr 3d": 63, "Ni 3d": 22, "N 2p": 5, "the rest": 10}, "states_at_the_fermi_level_per_eV_per_atom_of_its_element": {"Cr 3d": 0.59, "Ni 3d": 0.62, "N 2p": 0.14}}, "structure": {"cell": {"a": 2.753, "b": 8.025, "c": 5.213, "beta": 104.25}, "sites": [["Cr", "2e", 0.0625, 0.25, 0.0514], ["Cr", "4f", 0.3934, 0.0343, 0.7192], ["Ni", "2e", 0.7835, 0.25, 0.4922], ["N", "2a", 0, 0, 0]], "relaxed_in": "r²SCAN", "starting_structure": "a calculated one from the Alexandria database"}, "ground_state": {"method": "r²SCAN", "program": "our DFT code", "energy_above_hull_meV_per_atom": 159, "magnetic_order": "antiferromagnetic"}, "notes_on_the_results": {"notes": ["Within 1.5 eV of the Fermi level the density of states, per eV and atom and averaged over about 0.1 eV, is highest (1.54) at −1.10 eV. Within 1.5 eV of the Fermi level it is lowest (0.44) at +0.20 eV.", "The remaining notes are on the crystal's structure and ground state.", "The crystal's relaxation began in space group Cmcm with 10 atoms in the primitive cell, and didn't keep that symmetry.", "Another structure of this formula, one built by analogy in space group P-4m2, lies 26 meV per atom below the crystal.", "Against the structure on which the magnetic orders were first compared, the lowest one's relaxation strains the crystal by up to 3.2% and shifts atoms by up to 0.14 Å."]}, "run_times": {"this_property": ["Our DFT code, r²SCAN single point with density of states (20 atoms, 245 k-points, 1,352-point k-mesh for the density of states, spin-polarised): 4.1 min on 16 vCPUs (Intel Xeon)."]}}